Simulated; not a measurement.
{"formula": "MnSnF6", "space_group": "R-3", "property": "altermagnetism and spin splitting", "method": {"name": "r²SCAN+U (U = 1.7 eV on Mn)", "program": "dft", "known_error": "Its classing of a given order agreed with a second analysis for all 137 antiferromagnets in our tests, so it is as sure as the calculated order and structure."}, "notes": ["These values belong to the calculated collinear order, which may well not be the real one, and another order would have others.", "The values leave out spin–orbit coupling.", "The remaining notes are on the crystal's structure and ground state.", "In our tests on five chlorides and bromides, the gap in r²SCAN with a U was up to 1.5 eV too narrow. We have tested no fluoride, whose gap may be several eV too narrow.", "r²SCAN+U can choose the wrong magnetic order, or give one to a crystal that really has none."], "structure": {"cell": {"a": 5.286, "c": 14.329}, "sites": [["Mn", "3a", 0, 0, 0], ["Sn", "3b", 0, 0, 0.5], ["F", "18f", 0.012, 0.3836, 0.2467]], "relaxed_in": "r²SCAN+U (U = 1.7 eV on Mn)", "starting_structure": "a calculated one from the Materials Project"}, "values": {"is_altermagnet": false, "largest_spin_moment_within_a_sphere_μB": 4.28}, "ground_state": {"method": "r²SCAN+U", "program": "dft", "energy_above_hull_meV_per_atom": 0, "magnetic_order": "antiferromagnetic"}, "notes_on_the_results": {"notes": ["In the calculated order, spins are opposed in 2/3 of the Mn–Mn pairs at 5.29 Å and in 2/3 at 5.67 Å. The real crystal's pattern can be another.", "It isn't an altermagnet, since a translation takes one spin's atoms to the other's, which makes the two spins' bands the same at every k-point. None of the orders that were searched is one."]}}